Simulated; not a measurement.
{"formula": "CsGaCrF6", "space_group": "Imma", "property": "refractive index and optical absorption", "method": {"name": "r²SCAN+U by independent particles, moved to HSE06's gap, without excitons, local fields, phonons or spin–orbit coupling", "program": "dft", "known_error": "We have no test on magnets, and in our tests on 54 other crystals with direct gaps over 1.2 eV, it missed the refractive index measured below the gap by 3% on average."}, "notes": ["The onsets share the error of HSE06's gap. In our tests on 44 magnetic insulators of 3d metals, HSE06 missed the measured gap, mostly an edge of absorption, by 0.7 eV on average, and was usually too wide.", "The remaining notes are on the crystal's structure and ground state.", "In our tests on five chlorides and bromides, the gap in r²SCAN with a U was up to 1.5 eV too narrow. We have tested no fluoride, whose gap may be several eV too narrow.", "r²SCAN+U can choose the wrong magnetic order, or give one to a crystal that really has none."], "caution": "Some of these results are doubtful; see the notes after them.", "values": {"refractive_index_at_long_wavelengths": 1.49, "electronic_permittivity": 2.21, "refractive_index_at_589_nm": 1.5, "birefringence_at_long_wavelengths": 0.01, "birefringence_at_589_nm": 0.007, "abbe_number": 43, "onset_of_direct_absorption_at_1_per_μm_eV": 3.22, "onset_above_band_gap_eV": 0.47, "onset_of_direct_absorption_at_10_per_μm_eV": 8.96, "direct_absorption_at_589_nm_per_μm": 0, "efficiency_of_an_ideal_solar_cell_0.5_μm_thick_by_direct_absorption_percent": 2.3}, "structure": {"cell": {"a": 7.229, "b": 7.528, "c": 10.459}, "sites": [["Cs", "4e", 0, 0.25, 0.6335], ["Ga", "4a", 0, 0, 0], ["Cr", "4c", 0.25, 0.25, 0.25], ["F", "4e", 0, 0.25, 0.3254], ["F", "4e", 0, 0.25, 0.9595], ["F", "16j", 0.1841, 0.0308, 0.124]], "relaxed_in": "r²SCAN+U (U = 1 eV on Cr)", "starting_structure": "a calculated one from the Alexandria database"}, "ground_state": {"method": "r²SCAN+U", "program": "dft", "energy_above_hull_meV_per_atom": 12, "magnetic_order": "ferromagnetic", "kind_of_order_is_decided_in_this_method": false}, "notes_on_the_results": {"notes": ["Every transition is moved up by 1.54 eV, which makes the least direct gap 2.75 eV, as in HSE06. That is also its band gap.", "The transition across r²SCAN+U's least direct gap, at Γ, is forbidden or nearly so: its Kane energy 2|p|²/m is under 0.01 eV. No transition at that point up to 3.0 eV higher has a mean Kane energy of 1 eV.", "Direct absorption that is under 1 per μm, but can still matter in a thick piece, begins at the least direct gap of 2.75 eV.", "Some polarisation reaches 1 per μm at 3.10 eV, but from 3.94 to 4.25 eV none does, and only at 4.45 eV do they all. By axis, it is first reached at 4.45 eV along a, 3.10 eV along b and 3.28 eV along c. In between, the strongest absorption falls back to 0.38 per μm, at 4.07 eV.", "Up to 10 eV, the mean ε₂, smoothed by 0.1 eV, has a peak of 0.27 at 5.0 eV.", "Sunlight (AM1.5G) offers 3.5 mA/cm² above the band gap of 2.75 eV, of which a film 500 nm thick on a mirror, with no reflection at its front, absorbs 1.0. With only the radiative loss of a perfect absorber with that gap, a film's efficiency would be 2.3%. That is as uncertain as the absorption near the edge.", "The shift exceeds the gap that it corrects, so the strength of the absorption near the edge is uncertain. Where that absorption is strong, the index is uncertain too, even at long wavelengths. In a magnet one shift for all transitions is crude, and those within an ion's own shell, which colour many such crystals, are missing.", "A weaker band lies below the main absorption, and the onset at 1 per μm may be either's.", "The remaining notes are on the crystal's structure and ground state.", "The magnetic order is undecided, since the lowest states are too close to rank with confidence.", "The gap depends on the order: in r²SCAN+U and on the same k-points, another state, with opposed spins and no net moment, has a gap that is 0.19 eV wider."]}, "run_times": {"this_property": ["HSE06 single point with band energies (18 atoms, 3×3×3 k-mesh, bands at 5 k-points, spin-polarised): 48 s on 16 vCPUs (Intel Xeon).", "r²SCAN+U single point with independent-particle optics (18 atoms, 192 k-points, 96-point k-mesh for the optics, 151 bands, k·p interpolation between the k-points, spin-polarised): 73 s on 16 vCPUs (Intel Xeon).", "r²SCAN+U single point with independent-particle optics (18 atoms, 192 k-points, 1 k-point for the optics, 35 empty bands, spin-polarised): 55 s on 16 vCPUs (Intel Xeon).", "Together these used 47 vCPU-minutes."]}}